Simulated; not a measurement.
{"material": "amorphous In₇₆Zn₁₈Hf₆ oxide", "nominal_atomic_percent": {"Hf": 2.46, "In": 31.15, "O": 59.02, "Zn": 7.38}, "how_its_cells_were_made": "The learned potential PET-MAD-S 1.6 cooled 6 melts of about 100 atoms (starting temperature 3200 to 3500 K) at 71 to 77 K/ps, with its pressure corrected to DFT's, to 45% of their starting temperature, and then to 300 K in a few ps. VASP, in r²SCAN+rVV10 without spin, then relaxed each glass's atoms and volume at 0 K. Springs kept the hot anions from pairing. So fast a quench leaves more disorder than a real glass has, and the composition may really crystallise or unmix.", "cell": "Number 2 of 6. One cell's values scatter about the glass's.", "atoms_in_the_cell": {"Hf": 3, "In": 30, "O": 58, "Zn": 7}, "structure": {"method": "A learned potential's quench, last relaxed in r²SCAN+rVV10 by our DFT code.", "cubic_cell_side_angstrom": 10.848, "positions_angstrom": {"Hf": [[8.03, 9.21, 10.09], [6.25, 3.56, 0.84], [2.3, 7.26, 10.28]], "In": [[2.08, 7.62, 7.17], [3.35, 1.75, 9.55], [1.88, 4.52, 8.58], [3.18, 4.26, 1.0], [7.01, 7.14, 6.3], [4.59, 2.04, 6.61], [10.39, 0.38, 3.84], [5.73, 0.5, 1.0], [4.98, 4.91, 8.54], [7.43, 3.74, 6.5], [7.47, 8.79, 2.73], [8.64, 6.05, 1.04], [9.29, 3.75, 3.34], [4.02, 1.62, 3.42], [5.36, 6.86, 0.25], [7.3, 1.39, 4.05], [5.0, 9.56, 8.62], [0.87, 2.11, 1.01], [10.64, 9.14, 1.52], [4.66, 9.38, 4.86], [1.56, 3.32, 4.17], [3.83, 5.38, 5.2], [10.41, 2.12, 6.64], [2.89, 10.07, 0.86], [2.81, 7.28, 2.85], [0.47, 10.63, 9.34], [6.45, 5.59, 3.44], [9.87, 7.59, 4.43], [7.54, 10.36, 6.42], [2.11, 10.83, 6.46]], "O": [[8.7, 2.58, 7.85], [4.95, 4.82, 2.05], [3.63, 3.21, 5.02], [3.88, 0.51, 5.15], [9.11, 0.75, 5.5], [1.04, 1.31, 5.03], [1.27, 8.91, 0.03], [9.68, 5.94, 2.99], [0.84, 7.9, 2.97], [6.58, 10.13, 4.13], [8.98, 1.59, 2.74], [7.64, 7.18, 4.26], [4.16, 10.61, 2.38], [2.6, 2.63, 2.35], [2.18, 5.4, 3.89], [10.09, 2.13, 10.62], [1.95, 6.01, 1.15], [3.82, 0.45, 7.84], [6.72, 7.01, 1.81], [2.73, 8.97, 5.71], [1.15, 6.48, 8.88], [6.15, 8.49, 10.1], [8.47, 5.54, 6.86], [1.9, 0.69, 10.58], [4.45, 7.33, 4.09], [0.27, 3.64, 2.39], [6.03, 3.15, 7.94], [5.91, 2.01, 2.54], [8.95, 8.07, 0.88], [3.49, 3.28, 8.1], [0.18, 7.0, 6.11], [0.97, 1.15, 7.84], [5.88, 5.31, 5.48], [9.46, 9.38, 3.34], [3.33, 8.3, 8.89], [3.16, 5.78, 7.11], [7.26, 10.6, 8.61], [0.72, 0.15, 2.11], [3.69, 8.03, 1.03], [7.6, 3.49, 4.48], [8.68, 8.62, 6.17], [4.52, 2.73, 0.18], [6.25, 6.45, 8.11], [7.44, 10.25, 1.15], [9.18, 5.19, 10.12], [3.77, 5.71, 10.12], [7.13, 1.93, 10.8], [5.8, 9.02, 6.66], [10.54, 3.73, 5.14], [7.72, 4.39, 2.0], [8.8, 7.89, 8.89], [1.9, 3.43, 10.41], [0.76, 9.3, 7.73], [4.47, 10.79, 10.35], [0.11, 3.92, 7.8], [9.69, 10.35, 10.55], [6.51, 1.39, 6.02], [6.35, 5.04, 10.39]], "Zn": [[10.04, 8.18, 7.49], [8.04, 6.02, 8.84], [0.62, 5.66, 2.45], [9.76, 3.53, 9.38], [8.8, 1.1, 0.77], [7.25, 1.73, 8.84], [10.36, 5.23, 6.49]]}}, "density": {"method": "The volume that VASP's r²SCAN+rVV10 gave after the learned potential's quench.", "known_error": "It was 4% from the measured density (root mean square) in 45 oxide glasses and dense films.", "g_per_cm3": 6.98}, "thermal_conductivity": {"method": "Calculated by the harmonic theory of Allen and Feldman, in r²SCAN+rVV10 without spin, by our plane-wave PAW DFT code. That relaxed the cell's atoms again at its volume, to 0.003 eV/Å, and found its force constants by perturbation theory, at 500 eV and Γ. They were interpolated to 4×4×4 wavevectors, with the long-ranged forces of the Born charges. A mode's diffusivity sums its couplings to the others by the heat flux, and we gave that sum's delta function a Gaussian's standard deviation of 1 meV, which is four spacings of the lower half of the modes. The modes have Bose–Einstein statistics, and the structure is frozen at every temperature. Anharmonicity, the long free paths of sound waves, any electrons' heat and a film's interfaces are left out.", "known_error": "It usually reads low, and it failed its check on films. For about 55 bulk oxide glasses at room temperature, it gave a median 0.8 of the measured value, and 0.65 to 1.1 for eight in ten. About a quarter of those were measured as diffusivities, which we multiplied by our own heat capacities. For 19 oxide and nitride films the median was 0.8 too, but that range was 0.5 to 1.6, and it predicted the changes between one laboratory's films no better than assuming none. In–Zn and In–Ga–Zn oxides read 0.45 to 0.75, and no oxide of Hf or Zr could be checked. Other temperatures are nearly unchecked, and the cold values can be much lower still, as Si₃N₄'s was at 100 K.", "at_300_k_w_per_m_k": 0.81, "along_x_y_and_z_at_300_k_w_per_m_k": [0.792, 0.836, 0.802], "by_temperature_w_per_m_k": {"100 K": 0.45, "150 K": 0.596, "200 K": 0.697, "250 K": 0.764, "300 K": 0.81, "400 K": 0.865, "500 K": 0.894, "600 K": 0.911}}, "dielectric_response": {"method": "Perturbation theory in r²SCAN+rVV10 by our DFT code, on a shifted 2×2×2 mesh, with the ions' part from the harmonic modes at Γ. One soft mode can dominate that part in a cell.", "known_error": "These weren't themselves checked against measurements. In 356 oxide cells both constants were a median 2% above those of a method in VASP, whose static constant erred by about 25% against measured oxides. That one was 1.6 to 1.8 times too high for five of nine films with much La or Zr, and only 0.4 to 0.6 of the four highest measured constants, those of Nb₂O₅, SrTa₂O₆, LaLuO₃ and a bismuth borate.", "electronic_dielectric_constant": 4.5, "static_dielectric_constant": 17.1, "mean_born_charges_e": {"Hf": 4.93, "In": 3.28, "O": -2.21, "Zn": 2.16}}, "run_times": ["r²SCAN+rVV10 relaxation, perturbation theory with a field and Allen–Feldman sums in our DFT code (98 atoms): 755 s on 16 vCPUs (AMD EPYC)."]}